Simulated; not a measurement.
{"step": "SiBr* + H* → HBr* + Si*", "face": "HfSi(210)", "about": "Part of a network of reactions for the thermal atomic layer deposition of HfSi on itself. The slab was cut from the crystal at rev-vdW-DF2's lattice (a = 6.878, b = 3.778, c = 5.234 Å), and is 6.0 Å thick, with its lowest 42% of atoms held and Si outermost. In rev-vdW-DF2 it had the lowest surface energy of 39 endings of 9 low-index faces that aren't polar, each in its smallest cell, at chemical potentials midway between those of the film's equilibria with its two neighbouring solids. In rev-vdW-DF2's tests of this slab with Cl, CO and an adatom, a finer k-mesh than the energies' moved an energy of adsorption by up to 0.004 eV (0.2%), a wider cell (where the site was the same) by 0.009 eV (0.5%), and more held layers by 0.07 eV (4.1%), where the percentages are of those energies' mean size.", "method": "Plane-wave PAW DFT in our DFT code. rev-vdW-DF2 made the structures and vibrations, from starts that learned potentials proposed, and r²SCAN+rVV10, optB88-vdW and RPBE are single points on those structures. optB88-vdW is close kin to rev-vdW-DF2, so their agreement shows little, and RPBE has no dispersion, so it binds large fragments too weakly. A star marks what is adsorbed. Each fragment is alone in its cell on a clean face, where a film that grows is crowded and rough. Energies are electronic, with no zero-point energy unless they say so. The slab is Hf24Si24, with its lowest 20 atoms held, in a cell of 1.07 nm² by 22.5 Å, with a dipole correction. Its k-mesh is 2×2 shifted for structures and 3×3 for energies, which are extrapolated from a Gaussian smearing of 0.2 eV. Each energy had a search for lower electronic states. rev-vdW-DF2's also tested for a magnet, and the other methods have spin only where it found one. Reactants and products are each at their lowest found, and apart, from runs that aren't among those timed here.", "search": "The learned potential PET-MAD began 36 scans and 80 guesses with the bonds half made, and refined the lowest.", "known_errors": ["Against 9 binding energies of H, O and small molecules on Ru, Rh and Ir, derived from measurements, the mean absolute error was 0.33 eV (29% of the mean size) in rev-vdW-DF2, 0.49 (43%) in r²SCAN+rVV10, 0.33 (29%) in optB88-vdW and 0.29 (25%) in RPBE. In rev-vdW-DF2, all of them were too strong. RPBE's error is mostly that of NH₃ and two alkanes, which it binds too weakly or not at all. In rev-vdW-DF2, 7 differences between them of over 0.2 eV (0.61 on average) were 25% off, and 100% had the right sign. So rev-vdW-DF2 missed our pass mark (0.2 eV and 25%, with differences under 50% off and 85% right in sign). Trends between faces are barely tested. No measured case had a halogen, a precursor or a large ligand, or was on Mo or a compound.", "A random 162 steps were searched again on PET-MAD alone, about three times as hard and from another seed. In rev-vdW-DF2 its top was over 0.1 eV lower (about 14% of a typical barrier) in 24, and that much higher in 11. Only 10 of the lower ones were converged saddles that lead to the products, and those were at most 0.5 eV lower.", "As a test of the program alone, VASP made r²SCAN+rVV10 single points on the same structures for 1099 steps of smaller fragments without spin. Its barriers differed from our DFT code's by a mean 0.004 eV (0.6% of their mean size), and by at most 0.03."], "outcome": "Its barrier is unknown, which doesn't show that the step is slow. The search with the potential found no path from these reactants to these products.", "reaction_energy_eV": {"rev-vdW-DF2": 1.05, "r²SCAN+rVV10": 0.99, "optB88-vdW": 1.11, "RPBE": 0.89, "range": "0.22 eV, 22% of their mean size (0.12 eV without RPBE)", "signs": "agree"}, "run_times": ["a search for a fragment's poses with the learned potential PET-MAD (50 atoms): 83 s on 16 vCPUs (AMD EPYC).", "a search for a step's saddles with the learned potential PET-MAD (51 atoms): 798 s on 16 vCPUs (Intel Xeon)."]}